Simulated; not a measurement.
{"formula": "BaNdReN4", "space_group": "P2_1/m", "property": "band gap", "method": {"name": "HSE06, without phonons or spin–orbit coupling, but for the values that name the coupling", "program": "our DFT code", "known_error": "In our tests on six semiconductors with 4f electrons in the core, HSE06's gap was narrower than the measured one, mostly an edge of absorption, by 0.35 eV on average and by up to 0.6."}, "notes": ["HSE06's band edges were sought on its k-mesh, at points where the ground state's bands lie at or near their edges, and where its own levels pointed to a narrower gap. So a place that symmetry doesn't fix is usually taken from those bands, and is only rough.", "Real 4f levels can lie within the gap, and absorb light below it.", "Coordinates of k are in the reciprocal axes of the conventional cell.", "The remaining notes are on the crystal's structure and ground state.", "Nd is calculated as trivalent, with its 4f electrons held in the core, so their moment and levels are left out. Its PAW file is pslibrary's, regenerated with an added f projector that was set by agreement with VASP.", "The ground state's values with spin–orbit coupling are our DFT code's without it, plus the changes that VASP finds in r²SCAN, since our DFT code can't add it with our PAW files that hold 4f electrons in the core."], "structure": {"cell": {"a": 6.085, "b": 5.942, "c": 7.449, "beta": 106.9}, "sites": [["Ba", "2e", 0.2138, 0.25, 0.4275], ["Nd", "2e", 0.2887, 0.25, 0.9517], ["Re", "2e", 0.7466, 0.25, 0.8258], ["N", "2e", 0.9305, 0.25, 0.0615], ["N", "2e", 0.9318, 0.25, 0.6735], ["N", "4f", 0.4472, 0.5095, 0.2103]], "relaxed_in": "r²SCAN", "starting_structure": "a calculated one from the Alexandria database"}, "values": {"band_gap_eV": 3.15, "gap_type": "indirect, but nearly direct", "valence_top_at": "zone-boundary point k = (0.5, 0, 0)", "conduction_bottom_at": "near k = (0.19, 0, −0.01)", "least_direct_gap_eV": 3.17, "least_direct_gap_at": "near k = (0.27, 0, 0)", "band_gap_with_spin_orbit_eV": 3.13, "least_direct_gap_with_spin_orbit_eV": 3.15}, "ground_state": {"method": "r²SCAN", "program": "our DFT code", "energy_above_hull_meV_per_atom": 0, "band_gap_eV": 2.46, "band_gap_with_spin_orbit_eV": 2.44, "magnetic_order_without_4f_moments": "none"}, "notes_on_the_results": {"notes": ["The gap with spin–orbit coupling is HSE06's, less the 0.02 eV that the coupling takes from the gap in VASP's r²SCAN on this structure. That is only an estimate. The least direct gap with it is estimated in the same way. The coupling can't be added in our DFT code, since our PAW files with 4f electrons in the core are only scalar-relativistic."]}, "run_times": {"this_property": ["Our DFT code, HSE06 single point with band energies (14 atoms, 40 k-points, bands at 7 k-points): 4.5 min on 16 vCPUs (Intel Xeon)."]}}